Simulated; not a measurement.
{"formula": "LaNiAuAl5", "space_group": "Imm2", "property": "plasma frequency and Fermi velocity", "method": {"name": "r²SCAN", "program": "The DFT code and BoltzTraP2 26.3.1", "known_error": "In our tests on 28 metals, its plasma frequencies missed the measured ones by 13% in the median and were mostly too high, most of all in the magnets Fe and FeSn, at 1.7 and 2.6 times the measured."}, "notes": ["BoltzTraP2 interpolated the bands from 244 irreducible k-points. The sums over the Fermi surface are at 300 K, without spin–orbit coupling. The plasma frequency is Drude's, unscreened. All electrons are taken to have one mean free path λ, which isn't calculated. Correlations that make electrons heavier are left out."], "structure": {"cell": {"a": 4.093, "b": 7.239, "c": 9.805}, "sites": [["La", "2a", 0, 0, 0], ["Ni", "2b", 0, 0.5, 0.2473], ["Au", "2b", 0, 0.5, 0.7638], ["Al", "2b", 0, 0.5, 0.0159], ["Al", "4d", 0, 0.1786, 0.6625], ["Al", "4d", 0, 0.199, 0.3556]], "relaxed_in": "r²SCAN", "starting_structure": "a calculated one from the Open Quantum Materials Database"}, "values": {"plasma_frequency_eV": 4.61, "rms_fermi_velocity_1e5_m_per_s": 7.22, "resistivity_times_mean_free_path_1e-16_ohm_m2": 17.3, "lowest_plasma_frequency_eV": 4.28, "highest_plasma_frequency_eV": 4.94, "resistivity_times_mean_free_path_along_best_axis_1e-16_ohm_m2": 15.5, "resistivity_times_mean_free_path_along_worst_axis_1e-16_ohm_m2": 19.6}, "ground_state": {"method": "r²SCAN", "program": "dft", "energy_above_hull_meV_per_atom": 56, "magnetic_order": "none"}, "notes_on_the_results": {"notes": ["The plasma frequency is 4.94 eV along a, 4.59 along c and 4.28 along b, with a root mean square of 4.61. On their own k-mesh, these sums have 0.28 states per eV and atom at the Fermi level.", "The resistivity times λ is 15.5 × 10⁻¹⁶ Ω m² along a, 17.3 along c and 19.6 along b, with a harmonic mean of 17.3."]}, "run_times": {"this_property": ["r²SCAN single point with band energies (8 atoms, 288 k-points, bands at 98 k-points): 16 s on 4 vCPUs (AMD EPYC).", "r²SCAN single point with band energies, 2 runs (8 atoms, 288 k-points): 11 s (bands at 244 k-points) and 15 s (bands at 320 k-points) on 16 vCPUs (AMD EPYC).", "BoltzTraP2, band interpolation and Boltzmann transport, 2 runs (8 atoms, 5 bands): 7 s (98 irreducible k-points) and 7 s (244 irreducible k-points) on 4 vCPUs (Intel Xeon).", "Together these used 8.9 vCPU-minutes."]}}